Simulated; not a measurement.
{"formula": "C3H10N9NaO5", "space_group": "Pc", "property": "refractive index and optical absorption", "method": {"name": "r²SCAN+rVV10 by independent particles, moved to HSE06's gap, without excitons, local fields, phonons or spin–orbit coupling", "program": "dft", "known_error": "In our tests on 54 crystals with direct gaps over 1.2 eV, it missed the refractive index measured below the gap by 3% on average, while Abbe numbers were about a quarter too high, and absorption near the edge was often only half the measured."}, "notes": ["Local fields would lower the index and the absorption most for light polarised perpendicular to its layers. In our tests on four layered semiconductors, that index less the one within the layers was 0.2 to 0.6 too high, so a large birefringence may be half the real one, and a small one many times too small or of the wrong sign.", "Coordinates of k are in the reciprocal axes of the conventional cell.", "The remaining notes are on the crystal's structure and ground state.", "The gap in r²SCAN+rVV10 is typically 20 to 30% too narrow, by our tests."], "structure": {"cell": {"a": 11.634, "b": 3.438, "c": 15.037, "beta": 121.76}, "sites": [["Na", "2a", -0.0013, 0.0576, -0.0014], ["C", "2a", 0.3614, 0.247, 0.215], ["C", "2a", 0.4329, 0.3126, 0.1603], ["C", "2a", 0.5751, 0.209, 0.2104], ["O", "2a", 0.0035, 0.264, 0.749], ["O", "2a", 0.0779, 0.4236, 0.4384], ["O", "2a", 0.4331, 0.4777, 0.5213], ["O", "2a", 0.6393, 0.2953, 0.9782], ["O", "2a", 0.9026, 0.4532, 0.5469], ["N", "2a", 0.2086, 0.8846, 0.746], ["N", "2a", 0.2334, 0.1208, 0.1693], ["N", "2a", 0.3156, 0.7679, 0.8331], ["N", "2a", 0.3625, 0.4629, 0.0678], ["N", "2a", 0.4143, 0.3171, 0.3167], ["N", "2a", 0.6505, 0.1979, 0.1663], ["N", "2a", 0.6538, 0.0939, 0.3095], ["N", "2a", 0.7737, 0.0755, 0.2378], ["N", "2a", 0.7748, 0.0149, 0.3234], ["H", "2a", 0.0568, 0.4811, 0.8699], ["H", "2a", 0.0757, 0.1032, 0.7512], ["H", "2a", 0.1755, 0.4543, 0.4849], ["H", "2a", 0.3679, 0.3623, 0.4488], ["H", "2a", 0.5617, 0.4457, 0.9231], ["H", "2a", 0.6446, 0.0814, 0.938], ["H", "2a", 0.627, 0.2455, 0.09], ["H", "2a", 0.807, 0.4875, 0.0167], ["H", "2a", 0.9375, 0.4143, 0.6217], ["H", "2a", 0.9345, 0.0845, 0.7422]], "relaxed_in": "r²SCAN+rVV10", "starting_structure": "a measured one from the Crystallography Open Database"}, "values": {"refractive_index_at_long_wavelengths": 1.69, "electronic_permittivity": 2.85, "refractive_index_at_589_nm": 1.73, "refractive_index_at_589_nm_by_polarisation": {"along b": 1.54, "at 15° from a": 1.76, "at 17° from c": 1.86}, "birefringence_at_long_wavelengths": 0.293, "birefringence_at_589_nm": 0.326, "abbe_number": 24, "onset_of_direct_absorption_at_1_per_μm_eV": 4.18, "onset_above_band_gap_eV": 0.11, "onset_of_direct_absorption_at_10_per_μm_eV": 4.18, "direct_absorption_at_589_nm_per_μm": 0, "efficiency_of_an_ideal_solar_cell_0.5_μm_thick_by_direct_absorption_percent": 0.0}, "ground_state": {"method": "r²SCAN+rVV10", "program": "dft", "energy_above_hull_meV_per_atom": 256, "magnetic_order": "none"}, "notes_on_the_results": {"notes": ["Every transition is moved up by 0.93 eV, which makes the least direct gap 4.18 eV, as in HSE06. The band gap in HSE06 is 4.08 eV, and without phonons nothing is absorbed between the two.", "The transition across r²SCAN+rVV10's least direct gap, at the zone-boundary point k = (0.5, 0, 0), is weak: its Kane energy 2|p|²/m is 0.99 eV, as a mean over polarisations. That is summed over the 2 transitions within about 0.03 eV of the lowest. The first transition at that point whose mean Kane energy is 1 eV or more lies 2.60 eV higher. But absorption is strong just above that gap, so the transition across the least direct gap doesn't describe the edge.", "Some polarisation reaches 1 per μm at 4.18 eV, and at 4.92 eV all of them do, a spread of 0.73 eV. The first polarisation lies nearly perpendicular to the ab plane and the last along b, 90° apart. In between, the strongest absorption falls back to 0.00 per μm, at 4.78 eV.", "Up to 11 eV, the mean ε₂, smoothed, has 6 peaks, of which the lowest in energy and the most prominent are 2.3 at 4.3 eV, 1.5 at 5.7 eV, 3.5 at 6.8 eV and 3.0 at 8.1 eV.", "The onsets share the error of HSE06's gap. In our tests on crystals other than halides to which it gave 4 to 6 eV, HSE06 missed 14 measured band gaps by 0.4 eV on average, nearly always too narrow, and 28 edges of absorption by as much, either way.", "The remaining notes are on the crystal's structure and ground state.", "Its volume ends 5% smaller than in the measured structure from which it began. The calculation leaves out thermal and zero-point expansion."]}, "run_times": {"this_property": ["HSE06 single point with band energies (56 atoms, 18 k-points, bands at 7 k-points): 2.0 min on 16 vCPUs (AMD EPYC).", "r²SCAN+rVV10 single point with independent-particle optics, 2 runs (56 atoms, 32 k-points): 45 s (1 k-point for the optics, 77 empty bands) and 7.1 min (129 empty bands) on 16 vCPUs (AMD EPYC).", "Together these used 2.6 vCPU-hours."]}}